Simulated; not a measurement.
{"formula": "Cs2AgMnS4", "space_group": "Fddd", "property": "relaxed structure and formation energy", "method": {"name": "r²SCAN+rVV10", "program": "dft"}, "notes": ["A learned potential took the relaxation's first steps, and DFT finished it. No distortion of lower symmetry was looked for, except any that an order of spins or orbitals brings, so the crystal may be unstable against one.", "The hull is built from a list of measured and predicted phases of these elements, in the same method. Most of those were relaxed by a learned potential and then loosely by DFT, which in a few left the potential's cell as it was.", "In our tests the cohesive energies of 22 transition metals missed by 0.4 eV per atom on average, and a compound carries its elements' errors in proportion.", "Our list of phases has no other structure of this formula, so none was compared.", "Its gap is called direct or indirect in the zone of the magnetic cell, which is twice as large as the crystal's primitive cell and folds its bands.", "Without a U, the gap in r²SCAN+rVV10 of a compound with moments on an open d shell can be several times too narrow.", "r²SCAN+rVV10 can choose the wrong magnetic order, or give one to a crystal that really has none."], "caution": "Some of these results are doubtful; see the notes after them.", "structure": {"origin_choice": 2, "cell": {"a": 5.854, "b": 13.579, "c": 23.572}, "sites": [["Cs", "16g", 0.125, 0.125, 0.302], ["Ag", "8a", 0.125, 0.125, 0.125], ["Mn", "8b", 0.125, 0.125, 0.625], ["S", "32h", 0.0779, 0.2826, 0.8217]], "relaxed_in": "r²SCAN+rVV10", "before_relaxation": {"source": "a calculated one from the Alexandria database", "space_group": "Fddd", "origin_choice": 2, "cell": {"a": 5.896, "b": 14.103, "c": 24.248}, "sites": [["Cs", "16g", 0.125, 0.125, 0.3024], ["Ag", "8a", 0.125, 0.125, 0.125], ["Mn", "8b", 0.125, 0.125, 0.625], ["S", "32h", 0.0757, 0.2851, 0.8229]]}}, "values": {"formation_energy_eV_per_atom": -0.886, "energy_above_hull_meV_per_atom": 76, "cohesive_energy_eV_per_atom": 3.45, "band_gap_eV": 0.72, "gap_is_direct": false, "least_direct_gap_eV": 0.74, "density_g_per_cm3": 3.95, "volume_Å3_per_atom": 29.28, "magnetic_order": "antiferromagnetic", "kind_of_order_is_decided_in_this_method": false, "net_moment_μB_per_formula_unit": 0.0, "dimensions_of_bonding": 3, "is_polar": false, "nearest_neighbours_Å": {"Mn–S": 2.14, "Ag–S": 2.48, "Cs–S": 3.44}, "neighbours": {"Cs": "8 S at 3.44 to 3.88 Å", "Ag": "4 S at 2.48 Å and 2 Mn at 2.93 Å [AgS₄ tetrahedron, angles 91 to 119°]", "Mn": "4 S at 2.14 Å and 2 Ag at 2.93 Å [MnS₄ tetrahedron]", "S": "1 Mn at 2.14 Å, 1 Ag at 2.48 Å (Mn–S–Ag 78°) and 4 Cs at 3.44 to 3.88 Å"}, "lowest_mixture_of_other_formulas": [{"formula": "Cs2Mn3S4", "space_group": "Ibam", "share_of_atoms": 0.375, "formation_energy_eV_per_atom": -1.342, "structure_is_from": "the Materials Project"}, {"formula": "CsAg3S2", "space_group": "C2/m", "share_of_atoms": 0.25, "formation_energy_eV_per_atom": -0.513, "structure_is_from": "the Materials Project"}, {"formula": "Cs2S5", "space_group": "P2_12_12_1", "share_of_atoms": 0.219, "formation_energy_eV_per_atom": -0.779, "structure_is_from": "the Materials Project"}, {"formula": "Cs2S3", "space_group": "Cmc2_1", "share_of_atoms": 0.156, "formation_energy_eV_per_atom": -1.021, "structure_is_from": "the Materials Project"}], "energy_above_that_mixture_meV_per_atom": 76}, "notes_on_the_results": {"notes": ["Through its 4 S, Ag shares edges with 2 Mn. Through its 4 S, Mn shares edges with 2 Ag. That count leaves out Cs.", "The formation energy is relative to bcc Cs, fcc Ag, antiferromagnetic δ-Mn (lower in r²SCAN+rVV10 than its usual form) and orthorhombic S₈.", "The magnetic order is undecided, since the lowest states are too close to rank with confidence.", "The gap depends on the order: in r²SCAN+rVV10 and on the same k-points, another state, with a net moment of 2.0 μB per formula unit, has a gap that is 0.20 eV narrower."], "on_the_method": {"known_error": "On compounds with a large volume per atom in our tests, it missed measured formation enthalpies by 0.06 eV per atom and volumes by 1.7% on average. Its competing phases and elements may have used any of our builds. Put on one zero, their energies agreed within 0.13 meV per atom in nine of ten, but about one magnetic run in fifty ended in another state."}}, "run_times": {"relaxation_and_ground_state": ["The learned potential PET-OMat, first guess at the structure, which DFT may not use (16 atoms): 14 s on 4 vCPUs (Intel Xeon).", "r²SCAN+rVV10 single point, 2 runs (16 atoms): 9 s (48 k-points, light settings) and 57 s (20 k-points, spin-polarised) on 4 vCPUs.", "r²SCAN+rVV10 single point, 9 runs (spin-polarised): from 9 s (16 atoms, 48 k-points, light settings) to 2.2 min (32 atoms, 60 k-points) on 16 vCPUs (Intel Xeon), summing to 6.0 min.", "r²SCAN+rVV10 relaxation (16 atoms, 48 k-points, spin-polarised, 6 steps): 21 s on 16 vCPUs (Intel Xeon).", "r²SCAN+rVV10 single point with band energies, 2 runs (32 atoms, 60 k-points, spin-polarised): 3.3 min (bands at 51 k-points) and 4.4 min (bands at 68 k-points) on 16 vCPUs (Intel Xeon).", "Together these used 3.8 vCPU-hours."]}}